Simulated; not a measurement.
{"formula": "SOF2", "space_group": "P2_1/c", "property": "spin–orbit splittings at the band edges", "method": {"name": "r²SCAN with spin–orbit coupling", "program": "dft", "known_error": "In our tests on 11 semiconductors with no atom heavier than tellurium, r²SCAN's split-off energies were typically 5% under the measured ones (in Carrier and Wei, arXiv:cond-mat/0403409), while its gaps are usually too narrow, and its spin splittings have had only one test against measurement (Sakano et al., arXiv:1205.3005)."}, "notes": ["The bands, and so the gap, were made self-consistent with spin–orbit coupling, with no atom moved.", "The crystal has an inversion, which with time reversal keeps every level twofold, so no band's spins are split.", "Coordinates of k are in the reciprocal axes of the conventional cell.", "The remaining notes are on the crystal's structure and ground state.", "In a crystal of molecules, the gap in r²SCAN+rVV10 was typically 35 to 45% narrower than by G₀W₀ in our tests."], "structure": {"cell": {"a": 5.146, "b": 6.689, "c": 13.97, "beta": 98.48}, "sites": [["S", "4e", 0.0393, 0.2352, 0.347], ["S", "4e", 0.4473, 0.1688, 0.1345], ["O", "4e", 0.0083, 0.7044, 0.2556], ["O", "4e", 0.4692, 0.5315, 0.6709], ["F", "4e", 0.1654, 0.5934, 0.11], ["F", "4e", 0.1828, 0.1696, 0.0575], ["F", "4e", 0.2819, 0.0928, 0.3855], ["F", "4e", 0.3698, 0.6767, 0.4486]], "relaxed_in": "r²SCAN+rVV10", "starting_structure": "a calculated one from the Materials Project"}, "values": {"r²SCAN_gap_without_the_coupling_eV": 5.64, "r²SCAN_gap_with_the_coupling_eV": 5.64, "valence_top_at": "Γ", "conduction_bottom_at": "near k = (0.12, 0.42, 0.33)", "valence_spin_splitting_meV": 0, "valence_spin_splitting_coefficient_α_eV_Å": 0, "conduction_spin_splitting_meV": 0, "conduction_spin_splitting_coefficient_α_eV_Å": 0}, "ground_state": {"method": "r²SCAN+rVV10", "program": "dft", "energy_above_hull_meV_per_atom": 0, "magnetic_order": "none"}, "notes_on_the_results": {"notes": ["Without the coupling, neither edge is a threefold level that lies clear of the other bands, so no split-off energy is given.", "The remaining notes are on the crystal's structure and ground state.", "An estimate puts this formula's other structure higher. It rests on a stored DFT result in the DFT code's r²SCAN+D4, shifted by a fit to the scale of the DFT code's r²SCAN+rVV10. Only the shift depends on a structure that a learned potential relaxed."]}, "run_times": {"this_property": ["r²SCAN single point (32 atoms, 24 k-points): 19 s on 4 vCPUs (Intel Xeon).", "r²SCAN single point (32 atoms, 84 k-points): 11 s on 16 vCPUs (AMD EPYC).", "r²SCAN single point with band energies, 2 runs (32 atoms, 24 k-points): 8 s (bands at 20 k-points) and 11 s (bands at 61 k-points) on 16 vCPUs (AMD EPYC).", "r²SCAN+SOC single point with band energies (32 atoms, 24 k-points, with a search for the band edges over many further k-points): 41 s on 16 vCPUs (Intel Xeon).", "Together these used 20 vCPU-minutes."]}}